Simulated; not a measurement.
{"formula": "La2Pd3Al9", "space_group": "Cmcm", "property": "relaxed structure and formation energy", "method": {"name": "r²SCAN", "program": "dft", "known_error": "On alloys and other crystals with few anions or none in our tests, it missed measured formation enthalpies by 0.05 eV per atom and volumes by 1.5% on average. Its competing phases and elements may have used any of our builds. Put on one zero, their energies agreed within 0.13 meV per atom in nine of ten, but about one magnetic run in fifty ended in another state."}, "notes": ["A learned potential took the relaxation's first steps, and DFT finished it. No distortion of lower symmetry was looked for, except any that an order of spins or orbitals brings, so the crystal may be unstable against one.", "The hull is built from a list of measured and predicted phases of these elements, in the same method. Most of those were relaxed by a learned potential and then loosely by DFT, which in a few left the potential's cell as it was.", "In our tests the cohesive energies of 22 transition metals missed by 0.4 eV per atom on average, and a compound carries its elements' errors in proportion.", "The states at the Fermi level are averaged over about 0.1 eV.", "A label such as Pd1 counts that element's sites, in the structure's order.", "The formation energy is relative to double hcp La, fcc Pd (ferromagnetic in r²SCAN, unlike the real metal; the moments lower that metal by about 10 meV per Pd atom) and fcc Al.", "Our list of phases has no other structure of this formula, so none was compared."], "structure": {"cell": {"a": 13.338, "b": 7.798, "c": 9.67}, "sites": [["La", "8g", 0.1622, 0.1685, 0.25], ["Pd", "4a", 0, 0, 0], ["Pd", "8e", 0.3288, 0, 0], ["Al", "4c", 0, 0.8632, 0.25], ["Al", "8f", 0, 0.3354, 0.0455], ["Al", "8g", 0.1007, 0.5582, 0.25], ["Al", "16h", 0.1644, 0.1705, 0.5713]], "relaxed_in": "r²SCAN", "before_relaxation": {"source": "a guess, made by putting other elements into another crystal's structure, and relaxing or resizing it with learned potentials", "space_group": "Cmcm", "cell": {"a": 13.4, "b": 7.789, "c": 9.64}, "sites": [["La", "8g", 0.1624, 0.168, 0.25], ["Pd", "4a", 0, 0, 0], ["Pd", "8e", 0.3293, 0, 0], ["Al", "4c", 0, 0.8644, 0.25], ["Al", "8f", 0, 0.3354, 0.0451], ["Al", "8g", 0.1009, 0.5595, 0.25], ["Al", "16h", 0.1654, 0.1694, 0.5755]]}}, "values": {"formation_energy_eV_per_atom": -0.699, "energy_above_hull_meV_per_atom": 21, "cohesive_energy_eV_per_atom": 4.45, "band_gap_eV": 0.0, "states_at_fermi_level_per_eV_per_atom": 0.41, "unenhanced_sommerfeld_coefficient_mJ_per_K2_per_mol_of_atoms": 0.97, "density_g_per_cm3": 5.55, "volume_Å3_per_atom": 17.96, "magnetic_order": "none", "dimensions_of_bonding": 3, "is_polar": false, "nearest_neighbours_Å": {"Pd–Al": 2.63, "La–Al": 3.11}, "neighbours": {"La": "11 Al at 3.11 to 3.28 Å and 6 Pd (2 at 3.50 and 4 at 3.54 Å)", "Pd1 and Pd2": "8 Al at 2.63 to 2.66 Å and 4 La at 3.50 to 3.54 Å", "Al1": "2 Pd at 2.64 Å, 8 Al (2 at 2.73, 4 at 2.80 and 2 at 3.25 Å) and 2 La at 3.22 Å [distorted icosahedron]", "Al2": "3 Pd (1 at 2.65 and 2 at 2.66 Å), 8 Al at 2.71 to 3.26 Å and 2 La at 3.21 Å", "Al3": "2 Pd at 2.63 Å, 8 Al at 2.69 to 3.26 Å and 2 La at 3.15 and 3.28 Å [distorted icosahedron]", "Al4": "3 Pd at 2.66 Å, 5 Al at 2.78 to 3.00 Å and 3 La (1 at 3.11, 1 at 3.15 and 1 at 3.16 Å)"}, "lowest_mixture_of_other_formulas": [{"formula": "LaPd2Al5", "space_group": "Immm", "share_of_atoms": 0.762, "formation_energy_eV_per_atom": -0.754, "structure_is_by_analogy": true}, {"formula": "La2PdAl7", "space_group": "I4_1md", "share_of_atoms": 0.238, "formation_energy_eV_per_atom": -0.611, "structure_is_by_analogy": true}], "energy_above_that_mixture_meV_per_atom": 21}, "notes_on_the_results": {"notes": ["The relaxed crystal is itself among the listed phases, one built by analogy with a form of Tb₂Pd₃Al₉.", "No lower state came from starting with parallel or opposed spins."]}, "run_times": {"relaxation_and_ground_state": ["The learned potential PET-MAD, first guess at the structure, which DFT may not use (28 atoms): 14 s on 4 vCPUs (AMD EPYC).", "r²SCAN single point (28 atoms, 3×3×3 k-mesh, spin-polarised): 82 s on 4 vCPUs (Intel Xeon).", "r²SCAN single point, 10 runs: from 7 s (28 atoms, 72 k-points, spin-polarised, light settings) to 50 s (56 atoms, 36 k-points, spin-polarised, light settings) on 16 vCPUs, summing to 4.3 min.", "r²SCAN relaxation (28 atoms, 96 k-points, 5 steps): 27 s on 16 vCPUs (Intel Xeon).", "r²SCAN single point with band energies (28 atoms, 96 k-points, bands at 106 k-points): 24 s on 16 vCPUs (AMD EPYC).", "Together these used 89 vCPU-minutes."]}}